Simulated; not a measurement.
{"formula": "Cu2V6O15", "space_group": "P-1", "property": "surface energy and work function", "of": {"face": "(0 0 1)", "terminations": ["Cu, with Cu at 0.08 Å, 2 O at 0.79 Å and 2 O at 1.45 Å beneath it as cut", "2 O, with 2 V at 1.78 Å beneath it as cut"]}, "method": {"name": "r²SCAN on a slab", "program": "dft", "known_error": "In our r²SCAN tests on four faces of Fe and Ni, work functions were 0.25 to 1.0 eV too low, and Fe's mean surface energy matched measurement; other magnets' are untested."}, "notes": ["The slab was started in the crystal's magnetic order, and no other was tried at the face.", "The surface stress is rough: in our test on one face of a metal, it went from 0.8 to 1.9 N/m with the mesh and the thickness.", "The moments are sizes, for each element's outermost atoms, however deep those lie. Each is within a sphere whose radius is about 0.4 of its atom's shortest bond, so a change in that bond at the face changes the value by that alone.", "The cut isn't flat, but goes round some atoms.", "The cut breaks 7.3 V–O (1.88 to 2.36 Å) and 5.4 Cu–O (1.85 to 2.52 Å) bonds per nm², for the two new faces together.", "The slab's two sides differ, so its energy and stress are their means, and any pair of numbers is in the order of the terminations.", "The slab's atoms weren't shaken in DFT, so any distortion that orders the orbitals at the face may have been missed. In our tests with a U on six faces whose ions have a choice of orbitals, shaking lowered two surface energies, by 12 and 23%.", "The slab is bare and stoichiometric. A learned potential (PET-OMat) chose its cut and starting positions, from which r²SCAN relaxed it, with its middle held. A reconstruction may have been missed, and no other thickness was tried.", "The remaining notes are on the crystal's structure and ground state.", "Without a U, r²SCAN can turn an insulating oxide or halide with moments into a metal.", "r²SCAN can give a metal moments that are too large, or that the real one lacks, and can choose the wrong order."], "caution": "Some of these results are doubtful; see the notes after them.", "structure": {"cell": {"a": 3.625, "b": 7.807, "c": 10.036, "alpha": 105.36, "beta": 90.42, "gamma": 103.27}, "sites": [["Cu", "2i", 0.4538, 0.0646, 0.3506], ["V", "2i", 0.1159, 0.2259, 0.1173], ["V", "2i", 0.2865, 0.5767, 0.4083], ["V", "2i", 0.3337, 0.664, 0.0935], ["O", "1a", 0, 0, 0], ["O", "2i", 0.1108, 0.1933, 0.2734], ["O", "2i", 0.188, 0.3764, 0.9564], ["O", "2i", 0.244, 0.4859, 0.5742], ["O", "2i", 0.2614, 0.5232, 0.2235], ["O", "2i", 0.3652, 0.735, 0.9165], ["O", "2i", 0.4014, 0.8006, 0.4665], ["O", "2i", 0.4352, 0.8644, 0.2043]], "relaxed_in": "r²SCAN", "starting_structure": "a calculated one from the Materials Project", "slab": {"atoms": 92, "thickness_A": 19.3, "surface_cell": {"a": 3.63, "b": 15.2, "gamma": 89.8}}}, "values": {"mean_surface_energy_J_per_m2": 0.89, "work_function_eV": [4.96, 8.14], "mean_tensile_surface_stress_averaged_over_directions_N_per_m": -0.8, "outer_atoms_move_out_from_slab_middle_A": [{"Cu": -0.75}, {"O": -0.16}], "moment_within_spheres_of_topmost_atoms_μB": [{"V": 0.35}, {"V": 0.01}], "their_moment_within_spheres_in_the_crystal_μB": [{"V": 0.4}, {"V": 0.28}]}, "ground_state": {"method": "r²SCAN", "program": "dft", "energy_above_hull_meV_per_atom": 0, "magnetic_order": "ferrimagnetic", "kind_of_order_is_decided_in_this_method": false}, "notes_on_the_results": {"notes": ["In r²SCAN+U (U = 1 eV on V) the crystal is a metal. Here it's relaxed and cut without the U, which our slabs keep only for closed shells, or for magnets with a clear gap. The slab's d or f electrons may still have settled in other orbitals than the crystal's, which isn't checked directly.", "Another cut of this face gives 0.76 J/m², as the mean of its two sides.", "The remaining notes are on the crystal's structure and ground state.", "The magnetic order is undecided, since the lowest states are too close to rank with confidence.", "In its magnetic order, a distortion shifts atoms by up to 0.10 Å, which is averaged out in the structure that is given."]}, "run_times": {"this_property": ["The learned potential PET-OMat, first guess at the structure, which DFT may not use (46 atoms): 18 s on 4 vCPUs (AMD EPYC).", "The learned potential PET-OMat, screening and relaxations of candidate slabs, 5 runs: from 9 s (at most 96 atoms) to 18 min (at most 156 atoms, 5 faces) on 16 vCPUs (AMD EPYC), summing to 37 min.", "r²SCAN relaxation in a fixed cell, 5 runs (spin-polarised, cell with vacuum): from 8.6 min (138 atoms, 20 k-points, 7 steps) to 21 min (92 atoms, 30 k-points, 13 steps) on 16 vCPUs (AMD EPYC), summing to 67 min.", "r²SCAN single point, 8 runs (spin-polarised): from 4.8 min (46 atoms, 390 k-points) to 18 min (92 atoms, 60 k-points, cell with vacuum) on 16 vCPUs (AMD EPYC), summing to 71 min.", "r²SCAN single point with band energies (138 atoms, 24 k-points, bands at 14 k-points, spin-polarised, cell with vacuum): 12 min on 16 vCPUs (AMD EPYC).", "Together these used 50 vCPU-hours.", "These runs were for 5 cuts of its faces together."]}}